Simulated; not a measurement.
{"formula": "CuSO4·H2O", "space_group": "P-1", "property": "effective masses", "method": {"name": "r²SCAN without spin–orbit coupling or phonons, as the bare bands' conductivity masses, averaged over each edge's carriers at 300 K", "program": "The DFT code and BoltzTraP2 26.3.1", "known_error": "We have no test on magnets or on bands as narrow as its electrons' and holes', whose masses depend strongly on the functional, and whose real carriers often hop as small polarons."}, "notes": ["A carrier's mass is the harmonic mean over directions.", "The distance to the next band is the least at one k-point, among the states within 0.1 eV of the edge.", "The moments are held in their order, which a real crystal may have lost at 300 K. Another order, even of nearly the same energy, can halve or double a heavy mass.", "Values are capped at 50 mₑ. A heavier mass is only rough, and the interpolation's noise can make it far too light.", "The remaining notes are on the crystal's structure and ground state.", "r²SCAN can choose the wrong magnetic order, or give one to a crystal that really has none."], "caution": "Some of these results are doubtful; see the notes after them.", "values": {"electron_mass_mₑ": "over 50", "electron_masses_by_direction_mₑ": {"at 4° from a": 25, "at 11° from b": "over 50", "at 10° from the normal to the ab plane": "over 50"}, "electron_density_of_states_mass_mₑ": 17, "effective_density_of_conduction_states_at_300_K_per_cm3": 1.7e+21, "distance_to_the_next_conduction_band_of_its_spin_eV": 0.07, "hole_mass_mₑ": 22, "hole_masses_by_direction_mₑ": {"at 14° from [101]": 12, "at 23° from the normal to the ac plane": 35, "at 23° from [1−1−1]": 43}, "hole_density_of_states_mass_mₑ": 13, "effective_density_of_valence_states_at_300_K_per_cm3": 1.2e+21, "distance_to_the_next_valence_band_of_its_spin_eV": 0.11}, "structure": {"cell": {"a": 5.002, "b": 5.213, "c": 7.647, "alpha": 110.36, "beta": 107.89, "gamma": 87.95}, "sites": [["Cu", "1a", 0, 0, 0], ["Cu", "1h", 0.5, 0.5, 0.5], ["H", "2i", 0.006, 0.451, 0.6746], ["H", "2i", 0.1915, 0.58, 0.2111], ["S", "2i", 0.3879, 0.0796, 0.7611], ["O", "2i", 0.1493, 0.4635, 0.2787], ["O", "2i", 0.254, 0.1778, 0.918], ["O", "2i", 0.2792, 0.211, 0.6156], ["O", "2i", 0.301, 0.8394, 0.1487], ["O", "2i", 0.338, 0.7768, 0.6746]], "relaxed_in": "r²SCAN", "starting_structure": "a measured one from the Crystallography Open Database"}, "ground_state": {"method": "r²SCAN", "program": "dft", "energy_above_hull_meV_per_atom": 0, "magnetic_order": "antiferromagnetic"}, "notes_on_the_results": {"notes": ["Electrons: 25.1 mₑ at 4° from a, 95 at 11° from b and 250 at 10° from the normal to the ab plane, with a harmonic mean of 55. Their density-of-states mass, with all bands and valleys, is 16.9 mₑ. At the edge's own wavevector, the next band of its spin lies 0.15 eV higher. Among the states within 0.1 eV of the edge, that vertical distance falls to about 0.07 eV.", "The gap of these bands, 1.60 eV, is well under HSE06's, 4.21, but HSE06 can overstate the gaps of such compounds, so either may be the nearer.", "The magnetic cell is twice as large as the crystal's primitive cell. That folds the bands, so the next band can be the same one, brought from another wavevector.", "The remaining notes are on the crystal's structure and ground state.", "Without a U, the gap in r²SCAN of a compound with moments on an open d shell can be several times too narrow."]}, "run_times": {"this_property": ["r²SCAN single point with band energies, 5 runs (36 atoms, 120 k-points, spin-polarised): from 56 s (bands at 47 k-points) to 2.0 min (bands at 320 k-points) on 16 vCPUs (AMD EPYC), summing to 7.3 min.", "BoltzTraP2, band interpolation and Boltzmann transport (36 atoms, 12 bands, 93 irreducible k-points): 5 s on 4 vCPUs (AMD EPYC).", "Together these used 2.0 vCPU-hours."]}}